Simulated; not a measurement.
{"formula": "RbBa2V2F11", "space_group": "I4/mmm", "property": "magnetocrystalline anisotropy and orbital moments", "method": {"name": "r²SCAN with spin–orbit coupling, in the projected form, by second variation, without the spins' canting", "program": "dft", "known_error": "Our tests hardly cover such a crystal, and so don't give its error. r²SCAN has no unique form for spins that can tilt. On 60 random magnets with small cells, in the DFT code but with older PAW data and coarser k-meshes, the spin–orbit part in its multicollinear form, which we trust less, differed from the projected form's by a median of 21%, and had the other sign for 6."}, "notes": ["Spin–orbit coupling is added to the collinear state by second variation. In r²SCAN the spin moments within atomic spheres are V ±1.51 μB. This calculation leaves out the U, so its moments and gap differ from the ground state's. Without spin–orbit coupling, and on a rough k-mesh, the gap is about 1.1 eV.", "The anisotropy is for 0 K, and includes the dipolar energy. We haven't tested the orbital moments against measurements.", "The remaining notes are on the crystal's structure and ground state.", "In our tests on five chlorides and bromides, the gap in r²SCAN with a U was up to 1.5 eV too narrow. We have tested no fluoride, whose gap may be several eV too narrow.", "r²SCAN+U can choose the wrong magnetic order, or give one to a crystal that really has none."], "caution": "Some of these results are doubtful; see the notes after them.", "structure": {"cell": {"a": 5.852, "c": 15.851}, "sites": [["Rb", "2a", 0, 0, 0], ["Ba", "4d", 0, 0.5, 0.25], ["V", "4e", 0, 0, 0.3772], ["F", "2b", 0, 0, 0.5], ["F", "4e", 0, 0, 0.2519], ["F", "16m", 0.2312, 0.2312, 0.3681]], "relaxed_in": "r²SCAN+U (U = 1 eV on V)", "starting_structure": "a calculated one, made by putting other elements into a structure from the Materials Project or the Crystallography Open Database and relaxing it with the learned potential PET-OMat"}, "values": {"anisotropy_constant_MJ_per_m3": -0.25, "anisotropy_energy_meV_per_magnetic_atom": -0.21, "easy_plane_at_right_angles_to": "c", "direction_is_clear_of_the_known_error": null, "orbital_moments_μB": {"spins along c": {"V": -0.002}, "spins along b": {"V": -0.04}}}, "ground_state": {"method": "r²SCAN+U", "program": "dft", "energy_above_hull_meV_per_atom": 17, "magnetic_order": "antiferromagnetic"}, "notes_on_the_results": {"notes": ["In the calculated order, spins are opposed in all of the V–V pairs at 3.89 Å. The real crystal's pattern can be another.", "These values may be far off, even in sign, since it is an insulator whose V has 2 of one spin's d orbitals, and none of the other's, over 80% full.", "The spins come out lying in the plane at right angles to c. Along c they cost 0.213 meV per magnetic atom more, so K = −0.251 MJ/m³. In our tests on insulators semilocal functionals have missed by as much as this K, so which direction is easiest is in some doubt. The order has less symmetry than the crystal, and these directions are for one of its domains.", "In meV per magnetic atom, the energy along b less that along c is made of −0.206 from spin–orbit coupling in second variation and −0.007 from the dipolar fields between the atoms (without a sample's shape). Half the change in each element's spin–orbit energy is Rb +0.000, Ba +0.005, V −0.199, F −0.011. That splits what two elements cause together equally between them, and would add up to the first part if second order were exact.", "Orbital moments are means over a site's atoms, projected on orthogonalised (Löwdin) atomic orbitals, in second variation, and positive where parallel to the atom's spin.", "The dipolar part is summed over the spin density of the run without spin–orbit coupling. It leaves out each atom's field on itself, taking an atom to be all the points that lie nearest to it. With touching spheres as the atoms, it would be −0.005 meV per magnetic atom, in place of −0.007.", "In its projected form, r²SCAN sees the spin density only along the direction that is being tested, so a tilt of the spins away from that direction has no exchange field. Symmetry lets the spins cant when they lie along some of these directions. The projected form leaves out the energy of that canting, which can exceed the whole anisotropy, and reverse its sign. Second variation in the multicollinear form, which includes canting but can also give an ion a false anisotropy, above all one of spin ½, would make the whole energy along b less that along c +0.002 meV per magnetic atom, in place of −0.213, and c the easiest direction.", "The finest k-mesh has 256 points, with a smearing of 0.05 eV. The directions are compared by their free energies at that smearing. The PAW data and the cutoff, of 627 eV, are the defaults of the DFT code."]}, "run_times": {"this_property": ["r²SCAN single point (16 atoms, 32 k-points, spin-polarised): 32 s on 4 vCPUs (Intel Xeon).", "NumPy and SciPy, dipolar sum over the spin density: 17 s on 4 vCPUs (Intel Xeon).", "r²SCAN single point with force-theorem magnetic anisotropy, continued from the converged state, 3 runs (16 atoms, 32 k-points, spin-polarised): from 88 s to 5.4 min (256-point k-mesh for the non-self-consistent bands) on 4 vCPUs (Intel Xeon), summing to 11 min.", "Together these used 47 vCPU-minutes."]}}